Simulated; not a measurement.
{"formula": "C9H4Cl3IO", "space_group": "P-1", "property": "band gap under pressure", "method": {"name": "r²SCAN+rVV10, from cells of slightly less and more volume with the shape and atoms relaxed, at 0 K", "program": "dft", "known_error": "In our tests of r²SCAN on nine mostly stiff crystals without moments, the gap's dE/d ln V was on average 1.0 eV from the measured one and its dE/dP 7 meV per GPa, though a soft crystal's error per GPa can be many times that."}, "notes": ["Its molecules, chains or layers are only weakly bound to one another, so the modulus, and any slope per GPa, is rough.", "The slopes leave out spin–orbit coupling, which can change them.", "The remaining notes are on the crystal's structure and ground state.", "In a crystal of molecules, the gap in r²SCAN+rVV10 was typically 35 to 45% narrower than by G₀W₀ in our tests."], "values": {"gap_slope_with_pressure_meV_per_GPa": -105, "gap_slope_with_log_volume_eV": 1.11, "least_direct_gap_slope_with_log_volume_eV": 1.04, "hydrostatic_bulk_modulus_GPa": 10.5}, "structure": {"cell": {"a": 4.153, "b": 10.293, "c": 13.052, "alpha": 107.63, "beta": 94.73, "gamma": 88.5}, "sites": [["C", "2i", 0.0041, 0.4173, 0.2301], ["C", "2i", 0.0432, 0.8131, 0.7627], ["C", "2i", 0.1005, 0.674, 0.72], ["C", "2i", 0.1099, 0.1392, 0.1422], ["C", "2i", 0.163, 0.3707, 0.136], ["C", "2i", 0.1999, 0.5952, 0.1198], ["C", "2i", 0.2082, 0.2299, 0.0917], ["C", "2i", 0.3787, 0.6674, 0.2203], ["C", "2i", 0.4742, 0.2739, 0.695], ["H", "2i", 0.0606, 0.3919, 0.8731], ["H", "2i", 0.0373, 0.4752, 0.7331], ["H", "2i", 0.1486, 0.031, 0.1071], ["H", "2i", 0.2633, 0.6331, 0.0546], ["O", "2i", 0.2774, 0.4519, 0.0829], ["I", "2i", 0.2424, 0.1877, 0.5526], ["Cl", "2i", 0.1603, 0.929, 0.7009], ["Cl", "2i", 0.2954, 0.6107, 0.6037], ["Cl", "2i", 0.3752, 0.1683, 0.969]], "relaxed_in": "r²SCAN+rVV10", "starting_structure": "a measured one from the Crystallography Open Database"}, "ground_state": {"method": "r²SCAN+rVV10", "program": "dft", "energy_above_hull_meV_per_atom": 406, "band_gap_eV": 3.55, "band_gap_with_spin_orbit_eV": 3.55, "magnetic_order": "none"}, "notes_on_the_results": {"notes": ["With 2% less and more volume (steps of 0.02 in ln V), and the shape and atoms relaxed, the pressure changes by +0.23 and −0.19 GPa, which is a bulk modulus of 10.5 GPa. Each 1% of volume changes a by 0.52%, b by 0.35% and c by 0.14%, and the angles too.", "The r²SCAN+rVV10 gap changes by −23 meV when squeezed and by +22 meV when stretched, so dE/d ln V is 1.11 eV and dE/dP is −105.4 meV per GPa.", "The least direct gap changes by −21 meV when squeezed and by +21 meV when stretched, so its dE/d ln V is 1.04 eV and its dE/dP is −98.7 meV per GPa.", "The remaining notes are on the crystal's structure and ground state.", "Its volume ends 7% smaller than in the measured structure from which it began. The calculation leaves out thermal and zero-point expansion."]}, "run_times": {"this_property": ["r²SCAN+rVV10 relaxation in a fixed cell, 11 runs (36 atoms, 90 k-points): from 38 s (1 step) to 2.9 min (9 steps) on 16 vCPUs, summing to 16 min.", "r²SCAN+rVV10 single point with band energies, 3 runs (36 atoms, 20 k-points): from 11 s (bands at 55 k-points) to 21 s (bands at 64 k-points) on 16 vCPUs, summing to 47 s.", "Together these used 4.4 vCPU-hours."]}}